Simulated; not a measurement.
{"formula": "LaGaO3", "space_group": "R-3c", "property": "point defect", "of": {"defect": "interstitial Ga"}, "method": {"name": "r²SCAN supercell at one k-point, searched from several starting structures in PBEsol, corrected for its size, and set against HSE06's band edges", "program": "VASP 6.6.1, with our DFT code for the band edges and the permittivity, and pydefect 0.10.1 for the correction", "known_error": "This sort of defect wasn't checked systematically, but donors' levels deeper than 0.1 eV were 0.4 eV from measured ones on average, and anion vacancies' 0.6 eV; formation energies were 0.5 eV off for Schottky and Frenkel pairs, nearly all in halides, and a like calculation of neutral oxygen vacancies was 0.8 eV off."}, "notes": ["Charges from +3 to −3 were calculated, in a supercell of 60 atoms whose images lie 9.5 Å apart. There, at one mean-value k-point, away from Γ, VASP relaxed 16 defect structures with PBEsol, and then, with r²SCAN, the best at each charge that the defect held. A relaxation stops, often at its first step in the second functional, once it is predicted to gain under 4 meV more in the first or 8 meV in the second, and that gain is counted. One that runs out of steps may have up to 50 meV left. The size correction (after Kumagai and Oba) uses a static permittivity of 25 to 42 by axis.", "Each charge's spin was chosen in PBEsol, at a k-point that splits degenerate levels, so a higher one may be the true one. Only its likeliest places were calculated, so a lower one may have been missed. Only the nearest neighbours are listed, so longer bonds may be left out.", "The remaining notes are on the crystal's structure and ground state.", "The gap in r²SCAN is typically 20 to 30% too narrow, by our tests."], "caution": "Some of these results are doubtful; see the notes after them.", "values": {"stable_charges": null, "transition_levels": null, "formation_energy_with_fermi_level_at_valence_band_top_eV": null, "formation_energy_with_fermi_level_in_mid_gap_eV": null}, "structure": {"cell": {"a": 5.531, "c": 13.351}, "sites": [["La", "6a", 0, 0, 0.25], ["Ga", "6b", 0, 0, 0], ["O", "18e", 0.4389, 0, 0.25]], "relaxed_in": "r²SCAN", "starting_structure": "a calculated one from the Materials Project"}, "ground_state": {"method": "r²SCAN", "program": "our DFT code", "energy_above_hull_meV_per_atom": 0, "magnetic_order": "none"}, "notes_on_the_results": {"notes": ["The band edges are HSE06's, by our DFT code, 5.5 eV apart. Aligned by the mean electrostatic potential, HSE06's valence-band top lies 0.75 eV below r²SCAN's, and its conduction-band bottom 0.28 eV above r²SCAN's, whose gap is 4.44 eV with the supercell's settings. Unless it is said below, a deep level stays put while those edges move, so its depth changes by that edge's shift.", "The defect's levels aren't settled, since at a charge of −2 the whole cell rearranged. Started from the same rearrangement, the perfect supercell gains nothing that matters in PBEsol, so the rearrangement is the defect's own, and reaches too far for this cell.", "The study goes on without counting those runs of the defect, so none of the numbers below is settled. As the Fermi level rises through the gap, the defect's charge goes from +3 to +1, then 0, then −1, then −2. (+3/+1) lies 3.56 eV above the valence-band top and 1.91 eV below the conduction-band bottom. It takes more than one electron at once (negative U), and there the charge +2 lies 0.17 eV higher. (+1/0) lies 4.25 eV above the valence-band top and 1.22 eV below the conduction-band bottom. (0/−1) lies 4.67 eV above the valence-band top and 0.80 eV below the conduction-band bottom. (−1/−2) lies 5.32 eV above the valence-band top and 0.15 eV below the conduction-band bottom.", "At a charge of +3, it has 4 O at 1.79 to 1.90 Å, and one La atom has moved 0.8 Å away from it. At a charge of +1, it has 3 O at 1.95 to 2.17 Å, and one La atom has moved 1.0 Å away from it. At a charge of 0, with one unpaired electron and 84% of the atoms' spin on one Ga and two La, it has 4 O at 2.07 to 2.35 Å, and 2 La atoms have moved 0.6 to 0.8 Å away from it. At a charge of −1, it has 2 O at 1.86 to 2.13 Å and 1 Ga at 2.23 Å, and one O atom has moved 1.4 Å away from it. At a charge of −2, with one unpaired electron and 71% of the atoms' spin on one Ga and two La, it has 1 O at 1.90 Å and 1 Ga at 2.23 Å, and one O atom has moved 1.1 Å away from it.", "Formation energy, not settled: 5.17 eV with the Fermi level in mid-gap (−3.04 eV at the valence-band top and 7.38 eV at the conduction-band bottom), under the conditions of growth that favour the defect most, with a chemical potential, counted from the element at 0 K, of 0.00 eV for Ga, in equilibrium with elemental Ga. Under the conditions that favour it least, it costs 3.84 eV more. Where the energy is below zero, the defect would form until it had moved the Fermi level.", "At a charge of +1 the defect can capture a hole from the valence-band top, which frees 3.39 eV. Its luminescence isn't settled, since its levels aren't, so these numbers are only for information. The atoms then move, by 3.9 amu^½ Å in mass-weighted distance, and give 1.18 eV to phonons, so the emission peaks at 2.21 eV. Of that relaxation, 0.37 eV is the correction for the cell's size, mostly for the ions' polarisation beyond it. The motion and its forces are only those within the cell. By the forces that set off that motion, the phonons' mean energy is 54 meV, and so the Huang–Rhys factor is 22. That makes the band 0.59 eV wide at half its height in the cold, and 0.67 eV at 300 K. The two states' parabolas cross 1.0 eV up, which is the classical barrier to capture without light. Any error in HSE06's gap passes into these energies. This capture is at the level (+2/+1), 3.39 eV above the valence-band top and 2.08 eV below the conduction-band bottom. That isn't among the levels above, since the state at a charge of +2 misses being stable by 0.17 eV where it comes nearest. In that state, with one unpaired electron and 66% of the atoms' spin on one Ga and one La, it has 3 O at 1.85 to 1.92 Å, and one La atom has moved 0.9 Å away from it.", "At a charge of −1 and −2 at least one starting structure didn't settle, or rearranged the whole cell, and is left out. Much of the conduction-band bottom lies on La, whose 4f levels r²SCAN misplaces, so the defect's levels are less sure than usual. That near the conduction-band bottom, and at so high a charge, (−1/−2) may not lie in the gap at all, given the error of the correction for the cell's size.", "These further numbers aren't settled. Another state at a charge of −2 isn't counted, since the whole cell rearranged. If it is counted, then by r²SCAN's own states, at +3, +2, +1, 0, −1, −2 and −3, (+1/−2) lies 1.30 eV below the conduction-band bottom.", "Another form of this crystal is 1 meV per atom lower, so this one may be unstable to a distortion that this supercell can't hold."]}, "run_times": {"this_property": ["Our DFT code, r²SCAN single point (10 atoms, 80 k-points): 5 s on 4 vCPUs (AMD EPYC).", "Our DFT code, HSE06 single point with band energies (10 atoms, 50 k-points, bands at 1 k-point): 29 s on 16 vCPUs (AMD EPYC).", "Our DFT code, r²SCAN single point with band energies (10 atoms, 243 k-points, bands at 4 k-points): 6 s on 4 vCPUs (AMD EPYC).", "Our DFT code, r²SCAN DFPT Γ-point phonons, permittivity and Born charges with their ground state (10 atoms, 80 k-points, further k-points of its own for the field's response): 20 s on 16 vCPUs (AMD EPYC).", "pydefect, finite-size charge corrections, 23 runs: 2 to 3 s each on 4 vCPUs (AMD EPYC), summing to 50 s.", "Its runs, timed or not, include those on the perfect crystal, and any on an element, but not those behind its hull of competing phases."]}}